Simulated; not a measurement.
{"formula": "V5O12", "space_group": "P2_1/c", "property": "band gap and magnetic moments under pressure", "method": {"name": "r²SCAN+U (U = 1 eV on V), from cells of slightly less and more volume with the shape and atoms relaxed, at 0 K", "program": "dft", "known_error": "In our tests of r²SCAN on nine mostly stiff crystals without moments, the gap's dE/d ln V was on average 1.0 eV from the measured one and its dE/dP 7 meV per GPa, though a soft crystal's error per GPa can be many times that, and those tests say nothing of a magnet's slopes."}, "notes": ["The remaining notes are on the crystal's structure and ground state.", "r²SCAN+U can choose the wrong magnetic order, or give one to a crystal that really has none.", "A U can give moments to a compound with one d electron that really has none, as it does the metal SrVO₃, and VO₂, whose ions really pair."], "caution": "Some of these results are doubtful; see the notes after them.", "values": {"gap_slope_with_pressure_meV_per_GPa": null, "gap_slope_with_log_volume_eV": null, "least_direct_gap_slope_with_log_volume_eV": null, "log_moment_slope_with_log_volume": -0.07, "hydrostatic_bulk_modulus_GPa": 45.8}, "structure": {"cell": {"a": 8.919, "b": 8.957, "c": 15.287, "beta": 124.99}, "sites": [["V", "4e", 0.0394, 0.1192, 0.1414], ["V", "4e", 0.1311, 0.5316, 0.8751], ["V", "4e", 0.242, 0.6226, 0.1395], ["V", "4e", 0.3861, 0.5238, 0.6297], ["V", "4e", 0.4764, 0.2485, 0.9978], ["O", "4e", 0.0321, 0.2, 0.6677], ["O", "4e", 0.0696, 0.4932, 0.7459], ["O", "4e", 0.0613, 0.5949, 0.1441], ["O", "4e", 0.1953, 0.5713, 0.022], ["O", "4e", 0.1511, 0.5737, 0.4713], ["O", "4e", 0.2283, 0.0919, 0.1349], ["O", "4e", 0.3015, 0.1299, 0.4397], ["O", "4e", 0.302, 0.6935, 0.6648], ["O", "4e", 0.3253, 0.666, 0.9104], ["O", "4e", 0.4273, 0.5071, 0.2415], ["O", "4e", 0.4346, 0.11, 0.0642], ["O", "4e", 0.4947, 0.1713, 0.9033]], "relaxed_in": "r²SCAN+U (U = 1 eV on V)", "starting_structure": "a calculated one from the Materials Project"}, "ground_state": {"method": "r²SCAN+U", "program": "dft", "energy_above_hull_meV_per_atom": 28, "band_gap_eV": 0.71, "magnetic_order": "ferromagnetic", "kind_of_order_is_decided_in_this_method": false}, "notes_on_the_results": {"notes": ["With 2% less and more volume (steps of 0.02 in ln V), and the shape and atoms relaxed, in the same magnetic order, the pressure changes by +0.86 and −0.98 GPa, which is a bulk modulus of 45.8 GPa. Each 1% of volume changes a by 0.20%, b by 0.21% and c by 0.53%, and the angles too.", "The r²SCAN+U gap changes by 0 meV when squeezed and by +14 meV when stretched. Those make no single slope. The squeezed side alone gives a dE/d ln V of −0.02 eV and the stretched side 0.69, and neither counts as a result.", "The least direct gap changes by −15 meV when squeezed and by +24 meV when stretched. Those make no single slope. The squeezed side alone gives a dE/d ln V of 0.77 eV and the stretched side 1.21, and neither counts as a result.", "The integral of the spin density's size, which is 0.09 μB per atom, changes by +0.18% when squeezed and by −0.11% when stretched, so d ln m/d ln V is −0.07. The net moment doesn't change.", "The remaining notes are on the crystal's structure and ground state.", "The magnetic order is undecided, since the lowest states are too close to rank with confidence."]}, "run_times": {"this_property": ["r²SCAN+U relaxation in a fixed cell, 9 runs (68 atoms, 36 k-points, spin-polarised): from 5.5 min (9 steps) to 9.5 min (12 steps) on 16 vCPUs (AMD EPYC), summing to 62 min.", "r²SCAN+U single point with band energies, 3 runs (68 atoms, 36 k-points, bands at 39 k-points, spin-polarised): 2.2 to 2.4 min each on 16 vCPUs (AMD EPYC), summing to 6.8 min.", "Together these used 18 vCPU-hours."]}}